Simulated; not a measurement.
{"formula": "KNbH2Cl8", "space_group": "P-1", "property": "spin–orbit splittings at the band edges", "method": {"name": "r²SCAN with spin–orbit coupling", "program": "dft", "known_error": "In our tests on 11 semiconductors with no atom heavier than tellurium, r²SCAN's split-off energies were typically 5% under the measured ones (in Carrier and Wei, arXiv:cond-mat/0403409), while its gaps are usually too narrow, and its spin splittings have had only one test against measurement (Sakano et al., arXiv:1205.3005)."}, "notes": ["The bands, and so the gap, were made self-consistent with spin–orbit coupling, with no atom moved.", "The crystal has an inversion, which with time reversal keeps every level twofold, so no band's spins are split.", "Coordinates of k are in the reciprocal axes of the conventional cell.", "The remaining notes are on the crystal's structure and ground state.", "The gap of a halide in r²SCAN+rVV10 is typically 25 to 35% too narrow, by our tests."], "caution": "Some of these results are doubtful; see the notes after them.", "values": {"r²SCAN_gap_without_the_coupling_eV": 2.64, "r²SCAN_gap_with_the_coupling_eV": 2.62, "valence_top_at": "near k = (0.21, −0.25, 0.17)", "conduction_bottom_at": "zone-boundary point k = (0, 0, 0.5)", "valence_spin_splitting_meV": 0, "valence_spin_splitting_coefficient_α_eV_Å": 0, "conduction_spin_splitting_meV": 0, "conduction_spin_splitting_coefficient_α_eV_Å": 0}, "structure": {"cell": {"a": 6.384, "b": 6.96, "c": 6.593, "alpha": 91.58, "beta": 94.8, "gamma": 99.74}, "sites": [["K", "1a", 0, 0, 0], ["Nb", "1e", 0.5, 0.5, 0], ["H", "2i", 0.3633, 0.8156, 0.6257], ["Cl", "2i", 0.1912, 0.8892, 0.5829], ["Cl", "2i", 0.1689, 0.4145, 0.8066], ["Cl", "2i", 0.3958, 0.7866, 0.1242], ["Cl", "2i", 0.3566, 0.3266, 0.2798]], "relaxed_in": "r²SCAN+rVV10", "starting_structure": "a calculated one from the Alexandria database"}, "ground_state": {"method": "r²SCAN+rVV10", "program": "dft", "energy_above_hull_meV_per_atom": 8, "magnetic_order": "none"}, "notes_on_the_results": {"notes": ["Without the coupling, the conduction edge at the zone-boundary point k = (0, 0, 0.5) has three levels within 263 meV. With it, the second pair of levels there lies 165 meV higher than the first, and the third 296 meV higher. The closest fit to one threefold level has a split-off energy of 114 meV, with the reverse of the coupling's sign in p orbitals. That doesn't count as a value, since unrelated levels can fit an energy so far under their spread by chance.", "Without the coupling, the valence edge isn't a threefold level that lies clear of the other bands, so it gets no split-off energy.", "The remaining notes are on the crystal's structure and ground state.", "The crystal's relaxation moved far from the starting structure."]}, "run_times": {"this_property": ["r²SCAN single point (12 atoms, 36 k-points): 9 s on 4 vCPUs (AMD EPYC).", "r²SCAN single point (12 atoms, 144 k-points): 10 s on 16 vCPUs (AMD EPYC).", "r²SCAN single point with band energies, 2 runs (12 atoms, 36 k-points): 10 s (bands at 151 k-points) and 10 s (bands at 103 k-points) on 16 vCPUs (AMD EPYC).", "r²SCAN single point with band energies (12 atoms, 36 k-points, bands at 30 k-points): 9 s on 4 vCPUs (AMD EPYC).", "r²SCAN+SOC single point with band energies (12 atoms, 36 k-points, with a search for the band edges over many further k-points): 11 s on 16 vCPUs (AMD EPYC).", "Together these used 12 vCPU-minutes."]}}